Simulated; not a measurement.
{"formula": "AgInMoO5", "space_group": "C2/c", "property": "band gap", "method": {"name": "HSE06, without phonons or spin–orbit coupling, but for the values that name the coupling", "program": "dft", "known_error": "In our tests on 25 oxides of early transition metals to which it gave 2 to 4 eV, HSE06 missed the measured gap, mostly an edge of absorption, by 0.4 eV on average, and was usually too wide."}, "notes": ["Coordinates of k are in the reciprocal axes of the conventional cell."], "caution": "The crystal's structure or ground state is in some doubt; see the notes after the results.", "values": {"band_gap_eV": 3.04, "gap_type": "indirect", "valence_top_at": "zone-boundary point k = (0.5, 0.5, −0.5)", "conduction_bottom_at": "zone-boundary point k = (0, 1, 0)", "least_direct_gap_eV": 3.17, "least_direct_gap_at": "zone-boundary point k = (0, 1, 0)", "band_gap_with_spin_orbit_eV": 3.01}, "structure": {"cell": {"a": 7.357, "b": 9.338, "c": 7.461, "beta": 111.31}, "sites": [["Ag", "4e", 0, 0.3188, 0.25], ["In", "4a", 0, 0, 0], ["Mo", "4e", 0, 0.665, 0.25], ["O", "4e", 0, 0.0813, 0.25], ["O", "8f", 0.1025, 0.2207, 0.6234], ["O", "8f", 0.1816, 0.4436, 0.9167]], "relaxed_in": "r²SCAN", "starting_structure": "a calculated one from the Alexandria database"}, "ground_state": {"method": "r²SCAN", "program": "dft", "energy_above_hull_meV_per_atom": 79, "band_gap_eV": 1.97, "magnetic_order": "none"}, "notes_on_the_results": {"notes": ["The gap with spin–orbit coupling is HSE06's, less the 0.03 eV that the coupling takes from the gap in r²SCAN on this structure.", "The remaining notes are on the crystal's structure and ground state.", "The crystal's relaxation moved far from the starting structure."]}, "run_times": {"this_property": ["HSE06 single point with band energies (16 atoms, 45 k-points, bands at 5 k-points): 24 s on 16 vCPUs (AMD EPYC).", "r²SCAN+SOC single point with band energies (16 atoms, 45 k-points, with a search for the band edges over many further k-points): 22 s on 16 vCPUs (AMD EPYC).", "Together these used 12 vCPU-minutes.", "Of these, the runs added for a study of the band edges with spin–orbit coupling (methods run: r²SCAN+SOC) used 5.9 vCPU-minutes.", "A calculation may also rest on runs that weren't added for it."]}}